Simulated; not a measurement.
{"formula": "Y4Ir3", "space_group": "R-3m", "property": "orbital make-up of the electronic states", "method": {"name": "r²SCAN, with Löwdin's projections of the states", "program": "our DFT code", "known_error": "In our tests on 61 crystals, our DFT code and VASP agreed within 0.05 eV on a centre and 1 point on a share nine times in ten, but another choice of orbitals often changes a share by 10 to 60% of itself, and typically moves a centre by 0.1 eV, or by 0.3 for an early metal's d and 0.7 for a metal's p."}, "notes": ["Our DFT code projects the states on free atoms' orbitals, made orthogonal by Löwdin's method, and our own script averages over energy, so counts and shares are approximate.", "A shell's centre is the mean energy of the middle 80% of its filled states, over all its element's atoms, and its marks are the means around their 10% and 90% points. Its count includes its share of the bonds, so a formally empty shell has one too.", "Energies are from the Fermi level, and states are counted down to −12 eV, or −17 for Y 4d. A shell may have gaps between its marks, so its centre is a mean and needn't be a level. Weight in a distant band can pull a mark far out, and the centre too.", "Densities of states are of both spins, and are converged to about 5%, except beside narrow peaks and in dips. Those at the Fermi level are averaged over about 0.1 eV, so beside a steep edge they take in its tail.", "The rest of the states lies in shells that aren't named, such as most elements' outer s, or in no orbital, as between the atoms. Most metals' empty p shells aren't projected on, so their neighbours' counts and shares take in part of that weight.", "The d shell of Y is wide enough to take in part of the neighbours' states, so its weight in the filled states and at the Fermi level can be too high.", "These states are calculated without spin–orbit coupling, which would split Ir 5d."], "structure": {"cell": {"a": 4.8, "c": 23.613}, "sites": [["Y", "6c", 0, 0, 0.1255], ["Y", "6c", 0, 0, 0.376], ["Ir", "3a", 0, 0, 0], ["Ir", "6c", 0, 0, 0.25]], "relaxed_in": "r²SCAN", "starting_structure": "a calculated one from the Alexandria database"}, "values": {"filled_shells": {"Y 4d": {"electrons_per_atom": 2.1, "centre_eV": -2.37, "lower_mark_eV": -4.2, "upper_mark_eV": -0.5}, "Ir 5d": {"electrons_per_atom": 8.1, "centre_eV": -2.43, "lower_mark_eV": -3.5, "upper_mark_eV": -1.4}}, "states_at_the_fermi_level_per_eV_per_atom": 0.45, "mean_states_per_eV_per_atom_in_ranges_from_the_fermi_level": {"−1.5 to 0 eV": 0.61, "−0.3 to 0 eV": 0.44, "0 to 0.3 eV": 0.43, "0 to 1.5 eV": 0.49}, "shares_at_the_fermi_level_percent": {"Y 4d": 59, "Ir 5d": 13, "the rest": 28}, "states_at_the_fermi_level_per_eV_per_atom_of_its_element": {"Y 4d": 0.47, "Ir 5d": 0.13}}, "ground_state": {"method": "r²SCAN", "program": "our DFT code", "energy_above_hull_meV_per_atom": 0, "magnetic_order": "none"}, "notes_on_the_results": {"notes": ["Within 1.5 eV of the Fermi level the density of states, per eV and atom and averaged over about 0.1 eV, is highest (1.15) at the lower end of that range. Within 1.5 eV of the Fermi level it is lowest (0.33) at +0.70 eV."]}, "run_times": {"this_property": ["Our DFT code, r²SCAN single point with density of states (7 atoms, 9×9×9 k-mesh, 16×16×16 k-mesh for the density of states): 23 s on 16 vCPUs (AMD EPYC)."]}}